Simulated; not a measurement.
{"formula": "BiV5O10", "space_group": "C2/m", "property": "relaxed structure and formation energy", "method": {"name": "r²SCAN+U (U = 1 eV on V)", "program": "our DFT code", "known_error": "On oxides and halides with a U in our tests, it missed measured formation enthalpies by 0.03 eV per atom and volumes by 1% on average. Its competing phases and elements may have used any of our builds. Put on one zero, their energies agreed within 0.13 meV per atom in nine of ten, but about one magnetic run in fifty ended in another state."}, "notes": ["A learned potential took the relaxation's first steps, and DFT finished it. No distortion of lower symmetry was looked for, except any that an order of spins or orbitals brings, so the crystal may be unstable against one.", "The values with spin–orbit coupling rest on a further run, with no atom moved and the spins started along c. All the others leave it out. In our tests on six compounds, our DFT code and VASP differed by 0.01 eV per atom on average in the coupling's effect on the formation energy.", "The hull is built from a list of measured and predicted phases of these elements, in the same method. Most of those were relaxed by a learned potential and then loosely by DFT, which in a few left the potential's cell as it was.", "The energies of the metals with a U, and of O₂, F₂ and Cl₂, each have a shift that is fitted to measured formation enthalpies.", "A label such as Bi1 counts that element's sites, in the structure's order.", "The crystal's structure is within 0.1 Å of space group I4/m.", "The formation energy is relative to rhombohedral Bi, V's fitted energy and O₂'s fitted energy.", "Our list of phases has no other structure of this formula, so none was compared.", "The relaxed crystal is itself among the listed phases, one from the Materials Project.", "In our tests on oxides, the gap in r²SCAN with a U missed measured ones by 0.5 eV on average, and was about as often too wide as too narrow.", "r²SCAN+U can choose the wrong magnetic order, or give one to a crystal that really has none."], "caution": "Some of these results are doubtful; see the notes after them.", "structure": {"cell": {"a": 13.909, "b": 15.087, "c": 9.811, "beta": 134.84}, "sites": [["Bi", "4g", 0, 0.1112, 0], ["Bi", "4g", 0, 0.3184, 0], ["V", "4i", 0.1472, 0, 0.4769], ["V", "4i", 0.3303, 0, 0.1828], ["V", "8j", 0.1413, 0.4029, 0.4687], ["V", "8j", 0.1439, 0.2007, 0.4719], ["V", "8j", 0.1679, 0.0978, 0.8106], ["V", "8j", 0.1699, 0.2971, 0.81], ["O", "4i", 0.0444, 0, 0.7197], ["O", "4i", 0.2938, 0, 0.9534], ["O", "4i", 0.3339, 0, 0.3805], ["O", "4i", 0.3439, 0, 0.6406], ["O", "8j", 0.04, 0.3966, 0.7034], ["O", "8j", 0.0468, 0.2004, 0.7156], ["O", "8j", 0.1521, 0.3029, 0.3445], ["O", "8j", 0.1549, 0.1037, 0.3475], ["O", "8j", 0.1572, 0.1004, 0.6201], ["O", "8j", 0.1638, 0.3004, 0.6233], ["O", "8j", 0.1962, 0.1043, 0.0456], ["O", "8j", 0.1959, 0.3014, 0.0427]], "relaxed_in": "r²SCAN+U (U = 1 eV on V)", "before_relaxation": {"source": "a calculated one from the Materials Project", "space_group": "P-1", "cell": {"a": 10.088, "b": 10.089, "c": 10.177, "alpha": 119.68, "beta": 119.68, "gamma": 90.03}, "sites": [["Bi", "2i", 0.1139, 0.1138, 0.2219], ["Bi", "2i", 0.3219, 0.3226, 0.6447], ["V", "2i", 0.058, 0.5317, 0.4024], ["V", "2i", 0.0719, 0.2598, 0.8044], ["V", "2i", 0.1298, 0.9436, 0.6007], ["V", "2i", 0.1472, 0.6719, 0.0024], ["V", "2i", 0.2589, 0.7307, 0.8019], ["V", "2i", 0.2671, 0.4554, 0.1966], ["V", "2i", 0.3282, 0.1431, 0.9974], ["V", "2i", 0.3427, 0.8711, 0.4018], ["V", "2i", 0.4549, 0.9288, 0.1969], ["V", "2i", 0.4685, 0.6556, 0.5972], ["O", "2i", 0.0394, 0.3349, 0.9991], ["O", "2i", 0.0491, 0.7036, 0.7952], ["O", "2i", 0.0619, 0.443, 0.8004], ["O", "2i", 0.0902, 0.0486, 0.7955], ["O", "2i", 0.1077, 0.1511, 0.6035], ["O", "2i", 0.1365, 0.7575, 0.5991], ["O", "2i", 0.1502, 0.494, 0.6023], ["O", "2i", 0.1566, 0.8649, 0.4008], ["O", "2i", 0.2429, 0.5362, 0.4014], ["O", "2i", 0.2537, 0.9111, 0.2063], ["O", "2i", 0.2605, 0.6426, 0.2023], ["O", "2i", 0.2956, 0.2523, 0.2049], ["O", "2i", 0.2966, 0.3396, 0.0001], ["O", "2i", 0.3355, 0.9588, 0.9997], ["O", "2i", 0.3407, 0.7037, 0.0008], ["O", "2i", 0.3584, 0.0601, 0.7992], ["O", "2i", 0.4427, 0.7379, 0.799], ["O", "2i", 0.4534, 0.108, 0.6035], ["O", "2i", 0.4626, 0.8421, 0.5989], ["O", "2i", 0.496, 0.4535, 0.6037]]}}, "values": {"formation_energy_eV_per_atom": -2.342, "energy_above_hull_meV_per_atom": 7, "band_gap_eV": 0.21, "density_g_per_cm3": 5.67, "volume_Å3_per_atom": 11.41, "magnetic_order": "ferromagnetic", "kind_of_order_is_decided_in_this_method": false, "net_moment_μB_per_formula_unit": 7.0, "formation_energy_with_spin_orbit_eV_per_atom": -2.326, "band_gap_with_spin_orbit_eV": 0.19, "dimensions_of_bonding": 3, "is_polar": false, "nearest_neighbours_Å": {"V–O": 1.77, "Bi–O": 2.42}, "neighbours": {"Bi1": "4 O (2 at 2.43 and 2 at 2.44 Å) and 2 Bi at 3.13 and 3.36 Å [BiO₄ square]", "Bi2": "4 O (2 at 2.42 and 2 at 2.46 Å) and 1 Bi at 3.13 Å [BiO₄ square]", "V1, V2 and V4": "6 O at 1.88 to 2.06 Å [VO₆ octahedron, angles 79 to 101°]", "V3, V5 and V6": "6 O at 1.77 to 2.05 Å [VO₆ octahedron, uneven bonds, angles 79 to 101°]", "O1, O2, O3, O4, O5 and O6": "3 V at 1.79 to 2.02 Å", "O7, O8, O11 and O12": "3 V at 1.98 to 2.06 Å and 1 Bi at 2.42 to 2.46 Å", "O9 and O10": "3 V (1 at 1.77 and 2 at 1.99 to 2.03 Å)"}, "shortest_distances_of_other_pairs_Å": {"V–V": 2.93, "Bi–V": 3.73}, "lowest_mixture_of_other_formulas": [{"formula": "V3O5", "space_group": "P-1", "share_of_atoms": 0.758, "formation_energy_eV_per_atom": -2.519, "structure_is_from": "the Materials Project"}, {"formula": "Bi6V3O16", "space_group": "Pnma", "share_of_atoms": 0.237, "formation_energy_eV_per_atom": -1.861, "structure_is_from": "the Materials Project"}, {"formula": "Bi", "share_of_atoms": 0.006}], "energy_above_that_mixture_meV_per_atom": 7}, "notes_on_the_results": {"notes": ["The crystal's relaxation began in space group P-1 with 64 atoms in the primitive cell, and ended within 0.03 Å of the higher symmetry of space group C2/m.", "Through its 4 O, each Bi shares corners with 12 V. Through their 6 O, V1 to V3 and V5 each share edges with 4 V, and corners with 2 Bi and 4 V (V–O–V 126 to 134°). Through their 6 O, V4 and V6 each share edges with 4 V, and corners with 3 Bi and 4 V (V–O–V 128 to 134°).", "Without a learned potential's first steps, DFT ends in a similar structure, which isn't clearly lower.", "The magnetic order is undecided, since the lowest states are too close to rank with confidence.", "The gap depends on the order: in r²SCAN+U and on the same k-points, another state, with opposed spins and no net moment, has a gap that is 0.17 eV wider.", "Occupations of the d shells' natural orbitals, out of 1 for each spin, with U = 1 eV on V: V4, majority 0.95, 0.86, 0.30, 0.24, 0.16 and minority 0.24, 0.22, 0.11, 0.09, 0.07; V5, majority 0.96, 0.37, 0.35, 0.30, 0.25 and minority 0.29, 0.27, 0.15 × 2, 0.09; V6, majority 0.97, 0.37, 0.33, 0.28, 0.26 and minority 0.29, 0.27, 0.16, 0.15, 0.09; V1, majority 0.97, 0.88, 0.29, 0.23, 0.17 and minority 0.24, 0.21, 0.11, 0.08, 0.06. Other sites are left out.", "The electrons with a U may settle in several states, and this is the lowest that a search found in this cell.", "Whether the band gap is direct is left open, since the calculated cell is nearly 5 copies of a smaller one, whose bands it folds together.", "Spin–orbit coupling changes the gap by at most a third, and on average narrows the direct gaps by under a third of the least one, so the bands are taken not to be inverted by it. Its band edges weren't searched for again with spin–orbit coupling, so its gap with that may be too wide."]}, "run_times": {"relaxation_and_ground_state": ["The learned potential PET-OMat, first guess at the structure, which DFT may not use (64 atoms): 15 s on 4 vCPUs (AMD EPYC).", "Our DFT code, r²SCAN+U single point, 137 runs: from 16 s (64 atoms, 3×3×3 k-mesh, light settings) to 11 min (128 atoms, 18 k-points, spin-polarised, light settings) on 16 vCPUs, summing to 4.2 h.", "Our DFT code, r²SCAN+U search for the lowest filling of the orbitals, 4 runs (64 atoms, spin-polarised, light settings): from 1.7 min to 9.8 min (both of those: 8 k-points) on 16 vCPUs (AMD EPYC), summing to 26 min.", "Our DFT code, r²SCAN+U relaxation, 25 runs (spin-polarised): from 2.6 min (64 atoms, 60 k-points, 2 steps) to 22 min (128 atoms, 18 k-points, 17 steps) on 16 vCPUs, summing to 3.5 h.", "Our DFT code, r²SCAN+U single point, with its SCF unconverged (64 atoms, 3×3×3 k-mesh, spin-polarised, light settings): 5.9 min on 16 vCPUs (AMD EPYC).", "Our DFT code, r²SCAN+U single point, 2 runs (spin-polarised): 11 min (64 atoms, 3×3×3 k-mesh, light settings) and 23 min (128 atoms, 32 k-points) on 32 vCPUs.", "Our DFT code, r²SCAN+U single point (64 atoms, 48 k-points, spin-polarised, light settings): 4.0 min on 16 vCPUs (AMD EPYC).", "Our DFT code, r²SCAN+U single point with band energies, 3 runs (64 atoms, spin-polarised): from 77 s (3×3×3 k-mesh, bands at 16 k-points) to 4.4 min (4×4×4 k-mesh, bands at 154 k-points) on 16 vCPUs (AMD EPYC), summing to 7.8 min.", "Our DFT code, r²SCAN+U+SOC single point with band energies (64 atoms, 3×3×3 k-mesh, bands at 16 k-points): 7.1 min on 16 vCPUs (AMD EPYC).", "Together these used 155 vCPU-hours."]}}